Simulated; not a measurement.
{"formula": "Sr2MgAu3As4", "space_group": "P-4m2", "property": "optical response and colour of a metal", "method": {"name": "r²SCAN", "program": "dft", "known_error": "In our tests on 21 metals, its reflectance near 633 nm missed the measured one by 4 percentage points in the median, but by 19 to 28 in copper, TiN and AuAl₂, and in an earlier test by 38 in VN."}, "notes": ["The spectrum is that of independent particles, without local fields or spin–orbit coupling. The free electrons' damping isn't calculated, but taken as 0.1 eV. The transitions between bands are smeared by 0.1 eV, and their lifetimes, which would smooth peaks and dips, are left out.", "A reflectance is a flat surface's at normal incidence, and the colour is that of its mirror reflection in daylight. They and ε are means over polarisations. The film is free-standing and has that mean ε, and the sunlight is AM1.5G. The sphere is far smaller than the wavelength, and a value for a range is a mean over photon energy. The dip is the lowest clear local minimum from 390 to 750 nm, and its place is only rough.", "r²SCAN puts the filled d bands of Au too high, so any transitions from them begin too low, in a true metal by some tenths of an eV.", "The lowest plasmon is taken as the first energy at which ε₁ rises through zero with an ε₂ under 2, or under 5 if that zero is sharp. The strongest peak of energy loss can lie far higher. Over 8 eV ε₁ often grazes zero, so the plasmon can be many eV wide, and another zero could have counted. Its energy hasn't been tested against measurement."], "values": {"unscreened_plasma_energy_of_free_electrons_eV": 3.96, "least_unscreened_plasma_energy_over_polarisations_eV": 1.57, "polarisation_of_plasmon_and_onset": "across c", "lowest_plasmon_eV": 12.96, "interband_onset_eV": null, "reflectance_percent": {"450 nm": 38, "550 nm": 37, "633 nm": 40, "650 nm": 40}, "permittivity_at_633_nm": {"ε1": 6.2, "ε2": 12}, "dip_in_reflectance": {"wavelength_nm": 560, "reflectance_percent": 37}, "interband_ε2": {"0.5 eV": 18, "0.75 eV": 13, "1 eV": 5.9, "1.25 eV": 7.1, "1.5 eV": 9.2, "2 eV": 12, "3 eV": 11, "5 eV": 7.9}, "colour_CIELAB": {"L*": 68, "a*": 2, "b*": 0, "C*": 2}, "sunlight_absorbed_by_an_opaque_piece_percent": 55, "daylight_through_a_10_nm_film_percent": 37, "width_of_hyperbolic_range_eV": 0.71, "absorption_of_a_small_sphere_in_water_um2_per_um3": {"400 to 700 nm": 14, "700 to 1350 nm": 9.0}, "mean_interband_ε2_from_800_to_2500_nm": 10}, "structure": {"cell": {"a": 4.491, "c": 11.09}, "sites": [["Sr", "2g", 0, 0.5, 0.2616], ["Mg", "1a", 0, 0, 0], ["Au", "1b", 0.5, 0.5, 0], ["Au", "2g", 0, 0.5, 0.6322], ["As", "1c", 0.5, 0.5, 0.5], ["As", "1d", 0, 0, 0.5], ["As", "2g", 0, 0.5, 0.8619]], "relaxed_in": "r²SCAN", "starting_structure": "a calculated one from the Alexandria database"}, "ground_state": {"method": "r²SCAN", "program": "dft", "energy_above_hull_meV_per_atom": 107, "magnetic_order": "none"}, "notes_on_the_results": {"notes": ["The free electrons' plasma energy is 3.96 eV (4.7 across c and 1.6 along c). The plasmon is given for light polarised across c, where the crystal conducts best. That polarisation's ε₁ first rises through zero at 1.37 eV, but with an ε₂ of 7.9 that is too damped to count as a plasmon. The lowest zero that is sharp, or has little loss, is the plasmon at 12.96 eV.", "Up to 8 eV, the mean ε₂ of the transitions between bands has local peaks of 20 at 0.6 eV and 13 at 3.3 eV. For light polarised across c, the ε₂ of the transitions between bands is already over 1 at 0.3 eV, the lowest energy that is looked at, so no onset is given. A clear window, in which it stays under 1 just above the plasmon, is looked for only where the plasmon lies under 5 eV.", "At 633 nm, by axis, ε is 2.9 + 9.4i across c and 13 + 18i along c. Depending on the polarisation, it reflects 36% across c and 47% along c, a contrast of 10 points by the unrounded values.", "Between 0.5 and 5 eV, a small sphere of it in water absorbs with its most prominent peak at 1.32 eV, where its cross-section for each volume is 12 μm² per μm³ and ε is −1.5 + 8.1i for the polarisation that absorbs most. By 5 eV that cross-section has risen further, to 62. The sphere's plasmon needs ε₁ near −3.5 and a small ε₂.", "From 0.38 eV to 1.09 eV the crystal is hyperbolic: ε₁ is negative for one polarisation and positive for another, and in both larger in size than ε₂. The loss matters least at 0.94 eV, where ε is −18 + 10i across c and 12 + 6.9i along c. Its lower end is set by the positive ε₁, and just beyond it ε is 9.1 + 10i along c. Its upper end is set by the negative ε₁, and just beyond it ε is −7.5 + 7.7i across c."]}, "run_times": {"this_property": ["r²SCAN single point with independent-particle optics (10 atoms, 256 k-points, 128-point k-mesh for the optics, 149 bands, k·p interpolation between the k-points): 64 s on 4 vCPUs (AMD EPYC)."]}}